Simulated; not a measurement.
{"subject": "Diffusion of Ni along the Σ11 (113)[1-10] symmetric tilt boundary of Cu (fcc)", "series": ["Solutes and the host's own atoms diffusing along the Σ11 (113)[1-10] symmetric tilt boundary of Cu (fcc), in which the moving element changes", "Diffusion of Ni along grain boundaries of Cu (fcc), in which the boundary changes", "Diffusion of Ni along the Σ11 (113)[1-10] symmetric tilt boundary of metals, in which the host changes"], "method": "Plane-wave PAW r²SCAN, at a cutoff of 480 eV, with no spin–orbit coupling, zero-point energy, tunnelling or entropy. The periodic cell has 176 sites and one defect, 9.8 Å from its images. Its size is fixed, as are the atoms at its second boundary, 12.0 Å away. The perfect crystal's cell has 108 sites, and meshes that are about as dense. A learned potential proposed the defect's forms and the hops between them, some of several atoms at once, within about 4.5 Å of the boundary. An optimiser of ours then relaxed on r²SCAN's forces the forms that might be lowest, and the forms and saddles of the lowest routes, aiming at 0.03 eV/Å, on 4 k-points and with a Gaussian smearing of 0.25 eV. It passed by those of the host's hops that the potential, corrected by the case's DFT results, put about 0.3 eV or more under their route's top. Hops in which atoms pass from site to site in a ring round the cell were left out. Each relaxed hop was traced from end to end, in steps that move no atom by more than about 1 Å, so a short one may have no points but its ends and its top. No frequencies were calculated. Each energy is a single point on 30 k-points, with a search for lower electronic states, extrapolated from a smearing of 0.15 eV. There the program solves a few k-points and interpolates to the rest, and the search's trials take a coarser mesh. The other methods are such single points on r²SCAN's deciding structures, on 30 k-points, scaled to their own volume of Cu: PBEsol (360 eV, lengths × 0.9964) and RPBE (360 eV, lengths × 1.0269). Lengths, charges and moments are r²SCAN's. A route is a chain of hops that carries Ni on without end, at least partly along the named direction, and its migration barrier is its highest point over that defect's lowest form. A guest and its vacancy or extra atom travel together, within about half the cell's width, so routes on which they part are left out. Each activation energy counts from the lowest state in its own cell, so where the boundary binds the mover it can have a higher one than the crystal and still carry more. An activation energy adds the cost of forming that defect from the lowest state of Ni in the same cell, with the host's atoms taken from or given to the perfect crystal.", "known_errors": "In random cases without a gap, a second search, twice as hard and on another potential, changed the easiest direction's value by 0.03 eV on average (2% of the mean value), and by over 0.1 eV in 4 of 32, and the other direction's by 0.02 eV on average (1% of the mean value), and by over 0.1 eV in 3 of 32. In tests, mostly of metals' grain boundaries, a new search in a cell of about twice the area changed the easiest direction's value by 0.15 eV on average (8% of the mean value), and by over 0.1 eV in 7 of 12, and the other direction's by 0.13 eV on average (6% of the mean value), and by over 0.1 eV in 3 of 11. One ordered boundary or interface at 0 K isn't a real one, which is more disordered and has many routes.", "lab_check": "This sort missed its lab check, of activation energies in metals. Differences between guests in one metal were off by 0.41 eV, or 148% of their measured size. Differences between metals' self-diffusion were off by 0.50 eV, or 54% of their measured size. Most guests' measurements are of the triple product, which includes segregation, and were compared with the route's top over the guest in the perfect crystal. The median of three of our higher-energy boundaries stood for a polycrystal. Each was taken in its easiest direction, though a real polycrystal needs the harder ones too.", "clean_boundary": {"method": "r²SCAN", "crystal": "fcc", "sigma": 11, "disorientation_deg": 50.48, "energy_J_m2": 0.348, "excess_volume_A": 0.14, "work_of_separation_J_m2": 3.36, "roomiest_hole_radius_A": 1.92, "roomiest_hole_radius_in_the_bulk_A": 1.79, "repeat_in_coincidence_cells": 1, "found_by": "A search of 2,376 trials on interatomic potentials, ranked by the learned PET-MAD, varied the grains' slide, the boundary's number of atoms and its repeat, at the crystal's composition. r²SCAN relaxed the lowest candidates, and this is the lowest of those that ended soundly, or the simplest that ties with it."}, "in_the_perfect_crystal": [{"defect": "Ni on a site", "searched": {"PET-MAD": {"starts": 5, "forms": 1}, "r²SCAN": {"forms": 1}}, "forms": [{"form": "A", "Ni": {"neighbours_A": {"Cu": [2.51, 2.51, 2.51, 2.51, 2.52, 2.52, 2.52, 2.52, 2.52, 2.52, 2.52, 2.52]}, "next_atom_beyond_those_A": 3.57, "Voronoi_volume_A3": 11.3, "from_the_nearest_Cu_site_A": 0.0, "Bader_charge_e": -0.08, "moment_muB": -0.0}, "over_the_lowest_form_eV": {"r²SCAN": 0.0}}], "lowest_form_over_the_lowest_state_of_Ni_here_eV": {"r²SCAN": 0.0, "PBEsol": 0.0, "RPBE": 0.0}}, {"defect": "Ni in place of Cu, with one Cu vacancy", "searched": {"PET-MAD": {"starts": 20, "forms": 6, "paths": 10}, "r²SCAN": {"forms": 6, "paths": 2}}, "forms": [{"form": "A", "Ni": {"neighbours_A": {"Cu": [2.51, 2.51, 2.51, 2.51, 2.51, 2.51, 2.51, 2.51, 2.52, 2.52, 2.52, 2.52]}, "next_atom_beyond_those_A": 3.57, "Voronoi_volume_A3": 11.2, "from_the_nearest_Cu_site_A": 0.01, "Bader_charge_e": -0.09, "moment_muB": 0.0}, "emptiest_Cu_site_before_it_was_emptied": {"neighbours_A": {"Cu": [2.53, 2.53, 2.53, 2.53, 2.53, 2.53, 2.53, 2.53, 2.53, 2.53, 2.53, 2.53]}, "next_atom_beyond_those_A": 3.58, "Voronoi_volume_A3": 11.4}, "nearest_atom_to_that_site_now_A": 2.49, "Ni_to_that_A": 3.57, "over_the_lowest_form_eV": {"r²SCAN": 0.0}}, {"form": "B", "Ni": {"neighbours_A": {"Cu": [2.51, 2.51, 2.51, 2.51, 2.51, 2.51, 2.52, 2.52, 2.52, 2.52, 2.52, 2.54]}, "next_atom_beyond_those_A": 3.57, "Voronoi_volume_A3": 11.3, "from_the_nearest_Cu_site_A": 0.0, "Bader_charge_e": -0.08, "moment_muB": 0.0}, "emptiest_Cu_site_before_it_was_emptied": {"neighbours_A": {"Cu": [2.53, 2.53, 2.53, 2.53, 2.53, 2.53, 2.53, 2.53, 2.53, 2.53, 2.53, 2.53]}, "next_atom_beyond_those_A": 3.58, "Voronoi_volume_A3": 11.4}, "nearest_atom_to_that_site_now_A": 2.49, "Ni_to_that_A": 5.06, "over_the_lowest_form_eV": {"r²SCAN": 0.04}}, {"form": "C", "Ni": {"neighbours_A": {"Cu": [2.49, 2.49, 2.49, 2.49, 2.51, 2.51, 2.51, 2.51, 2.51, 2.51, 2.51]}, "next_atom_beyond_those_A": 3.56, "Voronoi_volume_A3": 11.9, "from_the_nearest_Cu_site_A": 0.0, "Bader_charge_e": -0.08, "moment_muB": -0.0}, "emptiest_Cu_site_before_it_was_emptied": {"neighbours_A": {"Cu": [2.53, 2.53, 2.53, 2.53, 2.53, 2.53, 2.53, 2.53, 2.53, 2.53, 2.53, 2.53]}, "next_atom_beyond_those_A": 3.58, "Voronoi_volume_A3": 11.4}, "nearest_atom_to_that_site_now_A": 2.48, "Ni_to_that_A": 2.53, "over_the_lowest_form_eV": {"r²SCAN": 0.09}}], "lowest_form_over_the_lowest_state_of_Ni_here_eV": {"r²SCAN": 1.14, "PBEsol": 1.24, "RPBE": 0.99}, "main_hops": [{"hop": 1, "between_forms": ["C", "C"], "atoms_that_move_A": [["Ni", 2.52]], "Ni_at_the_top": {"neighbours_A": {"Cu": [2.33, 2.33, 2.33, 2.33, 2.69, 2.7, 2.7, 2.7]}, "next_atom_beyond_those_A": 3.3, "Voronoi_volume_A3": 14.2, "Bader_charge_e": 0.02, "moment_muB": -0.0}, "top_over_its_two_ends_eV": {"r²SCAN": [1.05, 1.05]}, "top_over_the_lowest_form_eV": {"r²SCAN": 1.14}}], "lowest_route_in_any_direction": {"hops_in_a_repeat": 5, "repeat_A": 2.53, "highest_hop": 1, "migration_barrier_eV": {"r²SCAN": 1.14, "PBEsol": 1.14, "RPBE": 0.99}}}, {"defect": "Ni as an interstitial, or on a site beside an interstitial Cu atom", "not_calculated": "The learned potential put this defect's forms, and any routes that it found, over 1 eV above another's."}], "at_the_boundary": [{"defect": "Ni on a site", "searched": {"PET-MAD": {"starts": 21, "forms": 5}, "r²SCAN": {"forms": 5}}, "forms": [{"form": "A", "Ni": {"height_A": 3.33, "neighbours_A": {"Cu": [2.49, 2.5, 2.5, 2.5, 2.5, 2.51, 2.51, 2.52, 2.52, 2.53, 2.53, 2.54]}, "next_atom_beyond_those_A": 3.55, "Voronoi_volume_A3": 11.2, "from_the_nearest_Cu_site_A": 0.02, "Bader_charge_e": -0.08, "moment_muB": -0.0}, "over_the_lowest_form_eV": {"r²SCAN": 0.0}}, {"form": "B", "Ni": {"height_A": 2.21, "neighbours_A": {"Cu": [2.48, 2.49, 2.5, 2.52, 2.52, 2.52, 2.53, 2.53, 2.53, 2.54, 2.55, 2.56]}, "next_atom_beyond_those_A": 3.55, "Voronoi_volume_A3": 11.3, "from_the_nearest_Cu_site_A": 0.02, "Bader_charge_e": -0.09, "moment_muB": 0.0}, "over_the_lowest_form_eV": {"r²SCAN": 0.02}}, {"form": "C", "Ni": {"height_A": 1.2, "neighbours_A": {"Cu": [2.38, 2.47, 2.49, 2.49, 2.49, 2.49, 2.51, 2.52, 2.55, 2.57, 2.58]}, "next_atom_beyond_those_A": 3.48, "Voronoi_volume_A3": 11.6, "from_the_nearest_Cu_site_A": 0.02, "Bader_charge_e": -0.08, "moment_muB": -0.0}, "over_the_lowest_form_eV": {"r²SCAN": 0.06}}], "lowest_form_over_the_lowest_state_of_Ni_here_eV": {"r²SCAN": 0.0, "PBEsol": 0.0, "RPBE": 0.0}}, {"defect": "Ni in place of Cu, with one Cu vacancy", "searched": {"PET-MAD": {"starts": 142, "forms": 112, "paths": 81}, "r²SCAN": {"forms": 28, "paths": 10}}, "forms": [{"form": "A", "Ni": {"height_A": 4.36, "neighbours_A": {"Cu": [2.49, 2.5, 2.5, 2.51, 2.51, 2.51, 2.52, 2.52, 2.52, 2.52, 2.53, 2.53]}, "next_atom_beyond_those_A": 3.56, "Voronoi_volume_A3": 11.2, "from_the_nearest_Cu_site_A": 0.03, "Bader_charge_e": -0.09, "moment_muB": 0.0}, "emptiest_Cu_site_before_it_was_emptied": {"height_A": 1.19, "neighbours_A": {"Cu": [2.39, 2.49, 2.51, 2.51, 2.51, 2.51, 2.53, 2.53, 2.57, 2.59, 2.59]}, "next_atom_beyond_those_A": 3.48, "Voronoi_volume_A3": 11.8}, "nearest_atom_to_that_site_now_A": 2.2, "Ni_to_that_A": 3.51, "over_the_lowest_form_eV": {"r²SCAN": 0.0}}, {"form": "B", "Ni": {"height_A": 1.19, "neighbours_A": {"Cu": [2.36, 2.46, 2.47, 2.48, 2.49, 2.49, 2.51, 2.52, 2.55, 2.56, 2.59]}, "next_atom_beyond_those_A": 3.46, "Voronoi_volume_A3": 11.5, "from_the_nearest_Cu_site_A": 0.03, "Bader_charge_e": -0.1, "moment_muB": 0.0}, "emptiest_Cu_site_before_it_was_emptied": {"height_A": 1.19, "neighbours_A": {"Cu": [2.39, 2.49, 2.51, 2.51, 2.51, 2.51, 2.53, 2.53, 2.57, 2.59, 2.59]}, "next_atom_beyond_those_A": 3.48, "Voronoi_volume_A3": 11.8}, "nearest_atom_to_that_site_now_A": 2.2, "Ni_to_that_A": 3.47, "over_the_lowest_form_eV": {"r²SCAN": 0.06}}, {"form": "C", "Ni": {"height_A": 2.21, "neighbours_A": {"Cu": [2.46, 2.48, 2.49, 2.51, 2.52, 2.52, 2.52, 2.52, 2.52, 2.53, 2.55]}, "next_atom_beyond_those_A": 3.54, "Voronoi_volume_A3": 12.0, "from_the_nearest_Cu_site_A": 0.02, "Bader_charge_e": -0.09, "moment_muB": -0.0}, "emptiest_Cu_site_before_it_was_emptied": {"height_A": 1.19, "neighbours_A": {"Cu": [2.39, 2.49, 2.51, 2.51, 2.51, 2.51, 2.53, 2.53, 2.57, 2.59, 2.59]}, "next_atom_beyond_those_A": 3.48, "Voronoi_volume_A3": 11.8}, "nearest_atom_to_that_site_now_A": 2.19, "Ni_to_that_A": 2.51, "over_the_lowest_form_eV": {"r²SCAN": 0.11}}, {"form": "D", "Ni": {"height_A": 1.2, "neighbours_A": {"Cu": [2.36, 2.45, 2.46, 2.47, 2.49, 2.49, 2.52, 2.55, 2.57, 2.58]}, "next_atom_beyond_those_A": 3.35, "Voronoi_volume_A3": 12.5, "from_the_nearest_Cu_site_A": 0.03, "Bader_charge_e": -0.07, "moment_muB": -0.0}, "emptiest_Cu_site_before_it_was_emptied": {"height_A": 1.19, "neighbours_A": {"Cu": [2.39, 2.49, 2.51, 2.51, 2.51, 2.51, 2.53, 2.53, 2.57, 2.59, 2.59]}, "next_atom_beyond_those_A": 3.48, "Voronoi_volume_A3": 11.8}, "nearest_atom_to_that_site_now_A": 2.19, "Ni_to_that_A": 2.5, "over_the_lowest_form_eV": {"r²SCAN": 0.15}}, {"form": "E", "Ni": {"height_A": 1.21, "neighbours_A": {"Cu": [2.38, 2.45, 2.47, 2.47, 2.48, 2.48, 2.52, 2.53, 2.58, 2.59]}, "next_atom_beyond_those_A": 3.47, "Voronoi_volume_A3": 12.3, "from_the_nearest_Cu_site_A": 0.03, "Bader_charge_e": -0.08, "moment_muB": 0.0}, "emptiest_Cu_site_before_it_was_emptied": {"height_A": 2.2, "neighbours_A": {"Cu": [2.49, 2.51, 2.51, 2.53, 2.53, 2.54, 2.54, 2.54, 2.54, 2.55, 2.57, 2.57]}, "next_atom_beyond_those_A": 3.55, "Voronoi_volume_A3": 11.5}, "nearest_atom_to_that_site_now_A": 2.39, "Ni_to_that_A": 2.51, "over_the_lowest_form_eV": {"r²SCAN": 0.34}}], "lowest_form_over_the_lowest_state_of_Ni_here_eV": {"r²SCAN": 0.98, "PBEsol": 1.08, "RPBE": 0.84}, "main_hops": [{"hop": 1, "between_forms": ["D", "D"], "atoms_that_move_A": [["Ni", 2.47]], "Ni_at_the_top": {"height_A": 0.98, "neighbours_A": {"Cu": [2.34, 2.38, 2.39, 2.42, 2.43, 2.66, 2.66, 2.76, 2.76]}, "next_atom_beyond_those_A": 3.35, "Voronoi_volume_A3": 13.8, "Bader_charge_e": -0.02, "moment_muB": -0.0}, "top_over_its_two_ends_eV": {"r²SCAN": [0.38, 0.38]}, "top_over_the_lowest_form_eV": {"r²SCAN": 0.53}}, {"hop": 2, "between_forms": ["E", "C"], "atoms_that_move_A": [["Ni", 2.51]], "Ni_at_the_top": {"height_A": 1.62, "neighbours_A": {"Cu": [2.34, 2.34, 2.35, 2.35, 2.62, 2.76, 2.76, 2.81]}, "next_atom_beyond_those_A": 3.17, "Voronoi_volume_A3": 14.2, "Bader_charge_e": 0.01, "moment_muB": 0.0}, "top_over_its_two_ends_eV": {"r²SCAN": [0.7, 0.94]}, "top_over_the_lowest_form_eV": {"r²SCAN": 1.05}}], "lowest_route_along_[1-10]": {"hops_in_a_repeat": 5, "repeat_A": {"[1-10]": 2.53, "[33-2]": 0.0}, "highest_hop": 1, "migration_barrier_eV": {"r²SCAN": 0.53, "PBEsol": 0.53, "RPBE": 0.48}}, "lowest_route_along_[33-2]": {"hops_in_a_repeat": 8, "repeat_A": {"[1-10]": 1.26, "[33-2]": 4.19}, "highest_hop": 2, "migration_barrier_eV": {"r²SCAN": 1.05, "PBEsol": 1.04, "RPBE": 0.92}}}, {"defect": "Ni as an interstitial, or on a site beside an interstitial Cu atom", "searched": {"PET-MAD": {"starts": 128, "forms": 20, "paths": 230}, "r²SCAN": {"forms": 16, "paths": 11, "further_tops_looked_at": 3}}, "forms": [{"form": "A", "Ni": {"height_A": 3.42, "neighbours_A": {"Cu": [2.36, 2.46, 2.47, 2.47, 2.48, 2.48, 2.5, 2.51, 2.56, 2.58, 2.59, 2.59]}, "next_atom_beyond_those_A": 3.48, "Voronoi_volume_A3": 11.0, "from_the_nearest_Cu_site_A": 0.11, "Bader_charge_e": -0.09, "moment_muB": -0.0}, "Cu_atom_farthest_off_a_site": {"height_A": 0.0, "neighbours_A": {"Cu": [2.22, 2.23, 2.23, 2.23, 2.23, 2.23, 2.44, 2.44, 2.7]}, "next_atom_beyond_those_A": 3.53, "Voronoi_volume_A3": 9.6, "from_the_nearest_Cu_site_A": 1.89}, "Ni_to_that_A": 4.44, "host_atoms_well_off_their_sites": 1, "over_the_lowest_form_eV": {"r²SCAN": 0.0}}, {"form": "B", "Ni": {"height_A": 4.42, "neighbours_A": {"Cu": [2.48, 2.49, 2.5, 2.51, 2.51, 2.51, 2.51, 2.52, 2.52, 2.52, 2.53, 2.54]}, "next_atom_beyond_those_A": 3.51, "Voronoi_volume_A3": 11.2, "from_the_nearest_Cu_site_A": 0.05, "Bader_charge_e": -0.08, "moment_muB": 0.0}, "Cu_atom_farthest_off_a_site": {"height_A": 0.0, "neighbours_A": {"Cu": [2.22, 2.22, 2.23, 2.23, 2.23, 2.24, 2.44, 2.44, 2.71]}, "next_atom_beyond_those_A": 3.52, "Voronoi_volume_A3": 9.6, "from_the_nearest_Cu_site_A": 1.88}, "Ni_to_that_A": 6.17, "host_atoms_well_off_their_sites": 1, "over_the_lowest_form_eV": {"r²SCAN": 0.01}}, {"form": "C", "Ni": {"height_A": 2.29, "neighbours_A": {"Cu": [2.36, 2.43, 2.48, 2.49, 2.49, 2.49, 2.49, 2.52, 2.53, 2.59, 2.62, 2.65]}, "next_atom_beyond_those_A": 3.55, "Voronoi_volume_A3": 11.2, "from_the_nearest_Cu_site_A": 0.09, "Bader_charge_e": -0.1, "moment_muB": 0.0}, "Cu_atom_farthest_off_a_site": {"height_A": 0.01, "neighbours_A": {"Cu": [2.23, 2.23, 2.23, 2.23, 2.23, 2.24, 2.43, 2.44, 2.72]}, "next_atom_beyond_those_A": 3.52, "Voronoi_volume_A3": 9.6, "from_the_nearest_Cu_site_A": 1.88}, "Ni_to_that_A": 4.09, "host_atoms_well_off_their_sites": 1, "over_the_lowest_form_eV": {"r²SCAN": 0.03}}, {"form": "D", "Ni": {"height_A": 1.32, "neighbours_A": {"Cu": [2.22, 2.37, 2.37, 2.38, 2.48, 2.49, 2.5, 2.62, 2.62, 2.63]}, "next_atom_beyond_those_A": 2.95, "Voronoi_volume_A3": 11.4, "from_the_nearest_Cu_site_A": 0.24, "Bader_charge_e": -0.08, "moment_muB": 0.0}, "Cu_atom_farthest_off_a_site": {"height_A": 0.01, "neighbours_A": {"Cu": [2.22, 2.22, 2.23, 2.23, 2.24, 2.43, 2.44, 2.69], "Ni": [2.22]}, "next_atom_beyond_those_A": 3.5, "Voronoi_volume_A3": 9.6, "from_the_nearest_Cu_site_A": 1.87}, "Ni_to_that_A": 2.22, "host_atoms_well_off_their_sites": 1, "over_the_lowest_form_eV": {"r²SCAN": 0.04}}, {"form": "E", "Ni": {"height_A": 1.24, "neighbours_A": {"Cu": [2.37, 2.43, 2.45, 2.46, 2.48, 2.48, 2.49, 2.5, 2.51, 2.57, 2.61]}, "next_atom_beyond_those_A": 3.48, "Voronoi_volume_A3": 11.4, "from_the_nearest_Cu_site_A": 0.11, "Bader_charge_e": -0.09, "moment_muB": 0.0}, "Cu_atom_farthest_off_a_site": {"height_A": 0.02, "neighbours_A": {"Cu": [2.22, 2.23, 2.23, 2.23, 2.23, 2.24, 2.42, 2.45, 2.72]}, "next_atom_beyond_those_A": 3.52, "Voronoi_volume_A3": 9.6, "from_the_nearest_Cu_site_A": 1.88}, "Ni_to_that_A": 4.44, "host_atoms_well_off_their_sites": 1, "over_the_lowest_form_eV": {"r²SCAN": 0.05}}, {"form": "F", "Ni": {"height_A": 0.0, "neighbours_A": {"Cu": [2.22, 2.39, 2.39, 2.44, 2.49, 2.5, 2.56, 2.56, 2.66, 2.66, 2.76]}, "next_atom_beyond_those_A": 3.02, "Voronoi_volume_A3": 11.5, "from_the_nearest_Cu_site_A": 0.33, "Bader_charge_e": -0.08, "moment_muB": 0.0}, "Cu_atom_farthest_off_a_site": {"height_A": 0.0, "neighbours_A": {"Cu": [2.22, 2.22, 2.22, 2.22, 2.23, 2.43, 2.44, 2.69], "Ni": [2.22]}, "next_atom_beyond_those_A": 3.53, "Voronoi_volume_A3": 9.6, "from_the_nearest_Cu_site_A": 1.9}, "Ni_to_that_A": 2.22, "host_atoms_well_off_their_sites": 1, "over_the_lowest_form_eV": {"r²SCAN": 0.08}}, {"form": "G", "Ni": {"height_A": 0.0, "neighbours_A": {"Cu": [2.42, 2.46, 2.55, 2.55, 2.56, 2.56, 2.56, 2.56, 2.57, 2.58, 2.61, 2.62]}, "next_atom_beyond_those_A": 3.53, "Voronoi_volume_A3": 11.9, "from_the_nearest_Cu_site_A": 0.01, "Bader_charge_e": -0.06, "moment_muB": -0.0}, "Cu_atom_farthest_off_a_site": {"height_A": 0.0, "neighbours_A": {"Cu": [2.22, 2.22, 2.23, 2.23, 2.23, 2.24, 2.43, 2.44, 2.71]}, "next_atom_beyond_those_A": 3.52, "Voronoi_volume_A3": 9.6, "from_the_nearest_Cu_site_A": 1.87}, "Ni_to_that_A": 4.1, "host_atoms_well_off_their_sites": 1, "over_the_lowest_form_eV": {"r²SCAN": 0.08}}, {"form": "H", "Ni": {"height_A": 0.01, "neighbours_A": {"Cu": [2.21, 2.21, 2.21, 2.22, 2.23, 2.24, 2.43, 2.43, 2.67]}, "next_atom_beyond_those_A": 3.52, "Voronoi_volume_A3": 9.5, "from_the_nearest_Cu_site_A": 1.89, "Bader_charge_e": -0.27, "moment_muB": 0.0}, "over_the_lowest_form_eV": {"r²SCAN": 0.11}}], "lowest_form_over_the_lowest_state_of_Ni_here_eV": {"r²SCAN": 1.99, "PBEsol": 2.07, "RPBE": 1.74}, "main_hops": [{"hop": 1, "between_forms": ["D", "E"], "atoms_that_move_A": [["Cu", 2.2], ["Cu", 1.92], ["Cu", 1.9]], "Cu_at_the_top": {"height_A": 0.75, "neighbours_A": {"Cu": [2.2, 2.2, 2.23, 2.32, 2.41, 2.43, 2.5, 2.59, 2.69]}, "next_atom_beyond_those_A": 3.22, "Voronoi_volume_A3": 10.9, "Bader_charge_e": -0.09, "moment_muB": -0.0}, "top_over_its_two_ends_eV": {"r²SCAN": [0.55, 0.54]}, "top_over_the_lowest_form_eV": {"r²SCAN": 0.59}}, {"hop": 2, "between_forms": ["E", "D"], "atoms_that_move_A": [["Cu", 2.17], ["Cu", 1.89], ["Cu", 1.87]], "Cu_at_the_top": {"height_A": 0.75, "neighbours_A": {"Cu": [2.19, 2.2, 2.22, 2.33, 2.44, 2.53, 2.58, 2.66], "Ni": [2.4]}, "next_atom_beyond_those_A": 3.16, "Voronoi_volume_A3": 10.9, "Bader_charge_e": -0.08, "moment_muB": -0.0}, "top_over_its_two_ends_eV": {"r²SCAN": [0.55, 0.56]}, "top_over_the_lowest_form_eV": {"r²SCAN": 0.6}}, {"hop": 3, "between_forms": ["H", "E"], "atoms_that_move_A": [["Cu", 2.13], ["Ni", 1.86], ["Cu", 1.81]], "Ni_at_the_top": {"height_A": 0.85, "neighbours_A": {"Cu": [2.18, 2.22, 2.28, 2.3, 2.35, 2.61, 2.61, 2.62, 2.64, 2.69]}, "next_atom_beyond_those_A": 3.17, "Voronoi_volume_A3": 11.0, "Bader_charge_e": -0.12, "moment_muB": 0.0}, "top_over_its_two_ends_eV": {"r²SCAN": [0.49, 0.55]}, "top_over_the_lowest_form_eV": {"r²SCAN": 0.6}}, {"hop": 4, "between_forms": ["G", "one that isn't listed"], "atoms_that_move_A": [["Cu", 2.16], ["Cu", 1.89], ["Cu", 1.85]], "Cu_at_the_top": {"height_A": 0.79, "neighbours_A": {"Cu": [2.2, 2.21, 2.22, 2.32, 2.42, 2.45, 2.51, 2.56, 2.71]}, "next_atom_beyond_those_A": 3.16, "Voronoi_volume_A3": 10.9, "Bader_charge_e": -0.09, "moment_muB": -0.0}, "top_over_the_lowest_form_eV": {"r²SCAN": 0.62}}, {"hop": 5, "between_forms": ["H", "one that isn't listed"], "atoms_that_move_A": [["Cu", 2.12], ["Cu", 1.85], ["Ni", 1.81]], "Ni_at_the_top": {"height_A": 0.2, "neighbours_A": {"Cu": [2.18, 2.25, 2.29, 2.33, 2.33, 2.51, 2.62, 2.64, 2.71, 2.8]}, "next_atom_beyond_those_A": 3.15, "Voronoi_volume_A3": 11.2, "Bader_charge_e": -0.11, "moment_muB": -0.0}, "top_over_the_lowest_form_eV": {"r²SCAN": 0.63}}, {"hop": 6, "between_forms": ["E", "D"], "atoms_that_move_A": [["Cu", 2.31], ["Cu", 1.92], ["Cu", 1.92]], "Cu_at_the_top": {"height_A": 1.07, "neighbours_A": {"Cu": [2.2, 2.2, 2.24, 2.35, 2.44, 2.44, 2.57, 2.7, 2.71]}, "next_atom_beyond_those_A": 3.04, "Voronoi_volume_A3": 11.2, "Bader_charge_e": -0.06, "moment_muB": -0.0}, "top_over_its_two_ends_eV": {"r²SCAN": [0.6, 0.61]}, "top_over_the_lowest_form_eV": {"r²SCAN": 0.65}}, {"hop": 7, "between_forms": ["F", "D"], "atoms_that_move_A": [["Ni", 2.21], ["Cu", 1.93], ["Cu", 1.89]], "Ni_at_the_top": {"height_A": 0.75, "neighbours_A": {"Cu": [2.18, 2.19, 2.21, 2.32, 2.4, 2.45, 2.5, 2.56, 2.64]}, "next_atom_beyond_those_A": 3.17, "Voronoi_volume_A3": 10.7, "Bader_charge_e": -0.16, "moment_muB": 0.0}, "top_over_its_two_ends_eV": {"r²SCAN": [0.58, 0.63]}, "top_over_the_lowest_form_eV": {"r²SCAN": 0.67}}, {"hop": 8, "between_forms": ["G", "F"], "atoms_that_move_A": [["Cu", 2.07], ["Cu", 1.88], ["Cu", 1.88]], "Cu_at_the_top": {"height_A": 1.07, "neighbours_A": {"Cu": [2.2, 2.2, 2.24, 2.35, 2.44, 2.44, 2.57, 2.71, 2.72]}, "next_atom_beyond_those_A": 3.05, "Voronoi_volume_A3": 11.2, "Bader_charge_e": -0.06, "moment_muB": -0.0}, "top_over_its_two_ends_eV": {"r²SCAN": [0.6, 0.6]}, "top_over_the_lowest_form_eV": {"r²SCAN": 0.69}}], "lowest_route_along_[1-10]": {"hops_in_a_repeat": 6, "repeat_A": {"[1-10]": 2.53, "[33-2]": 0.0}, "highest_hop": 6, "migration_barrier_eV": {"r²SCAN": 0.65, "PBEsol": 0.67, "RPBE": 0.58}}, "lowest_route_along_[33-2]": {"hops_in_a_repeat": 6, "repeat_A": {"[1-10]": 1.26, "[33-2]": 4.19}, "highest_hop": 8, "migration_barrier_eV": {"r²SCAN": 0.69, "PBEsol": 0.7, "RPBE": 0.62}}}], "result": {"in the perfect crystal": {"carried_in_r²SCAN_by": "Ni in place of Cu, with one Cu vacancy", "activation_energy_eV": {"r²SCAN": 2.28, "PBEsol": 2.38, "RPBE": 1.98}}, "along [1-10]": {"carried_in_r²SCAN_by": "Ni in place of Cu, with one Cu vacancy", "activation_energy_eV": {"r²SCAN": 1.52, "PBEsol": 1.61, "RPBE": 1.32}}, "along [33-2]": {"carried_in_r²SCAN_by": "Ni in place of Cu, with one Cu vacancy", "activation_energy_eV": {"r²SCAN": 2.03, "PBEsol": 2.12, "RPBE": 1.75}}, "segregation_energy_eV_negative_if_bound": {"r²SCAN": 0.02, "PBEsol": 0.02, "RPBE": 0.02}, "easiest_top_over_the_lowest_state_in_the_perfect_crystal_eV": {"r²SCAN": 1.54, "PBEsol": 1.63, "RPBE": 1.33}, "easiest_direction_less_the_perfect_crystal_eV": {"r²SCAN": -0.76, "PBEsol": -0.77, "RPBE": -0.66}, "agreement": "The methods agree on the sign. In r²SCAN, PBEsol and RPBE the activation energy is lower along the boundary. They span 0.11 eV, or 14% of the largest.", "with_the_segregation_energy_counted": {"about": "That difference plus the segregation energy is the change in the activation energy of the flux of Ni, while it's dilute and in equilibrium with the perfect crystal. A strongly bound one soon fills its sites, and then gains less.", "easiest_direction_less_the_perfect_crystal_eV": {"r²SCAN": -0.74, "PBEsol": -0.75, "RPBE": -0.64}, "agreement": "The methods agree on the sign. In r²SCAN, PBEsol and RPBE that flux has a lower activation energy along the boundary. They span 0.11 eV, or 15% of the largest."}, "log10_rates": {"about": "The common logarithm of (kT/h) exp(−E/kT), per second, with that activation energy as E. The prefactor is assumed, and entropies and correlation are left out, so it may be off by a few powers of ten.", "at_100_C": {"easiest direction": {"r²SCAN": -7.6, "PBEsol": -8.9, "RPBE": -4.9, "spread": 4.0}, "perfect crystal": {"r²SCAN": -17.9, "PBEsol": -19.3, "RPBE": -13.9, "spread": 5.4}}, "at_400_C": {"easiest direction": {"r²SCAN": 1.8, "PBEsol": 1.1, "RPBE": 3.3, "spread": 2.2}, "perfect crystal": {"r²SCAN": -3.9, "PBEsol": -4.7, "RPBE": -1.7, "spread": 3.0}}}}, "structures": {"of": "Ni in place of Cu, with one Cu vacancy, at the boundary, relaxed in r²SCAN", "cell_A": [[5.0567, -8.3857, 0.0], [5.0567, 8.3857, 0.0], [0.0, 0.0, 24.0057]], "boundary_at_z_A": 12.0, "symbols": "Cu Cu Cu Cu Cu Cu Cu Cu Cu Cu Cu Cu Cu Cu Cu Cu Cu Cu Cu Cu Cu Cu Cu Cu Cu Cu Cu Cu Cu Cu Cu Cu Cu Cu Cu Cu Cu Cu Cu Cu Cu Cu Cu Cu Cu Cu Cu Cu Cu Cu Cu Cu Cu Cu Cu Cu Cu Cu Cu Cu Cu Cu Cu Cu Cu Cu Cu Cu Cu Cu Cu Cu Cu Cu Cu Cu Cu Cu Cu Cu Cu Cu Cu Cu Cu Cu Cu Cu Cu Cu Cu Cu Cu Cu Cu Cu Cu Cu Cu Cu Cu Cu Cu Cu Cu Cu Cu Cu Cu Cu Cu Cu Cu Cu Cu Cu Cu Cu Cu Cu Cu Cu Cu Cu Cu Cu Cu Cu Cu Cu Cu Cu Cu Cu Cu Cu Cu Cu Cu Cu Cu Cu Cu Cu Cu Cu Cu Cu Cu Cu Cu Cu Cu Cu Cu Cu Cu Cu Cu Cu Cu Cu Cu Cu Cu Cu Cu Cu Cu Cu Cu Cu Cu Cu Ni", "lowest_form_A": [[3.16, 2.12, 0.0], [1.9, 0.2, 1.2], [1.9, 0.2, 22.81], [5.69, 2.12, 0.0], [4.42, 0.2, 1.2], [4.42, 0.2, 22.81], [6.95, 6.31, 0.0], [5.69, 4.39, 1.2], [5.69, 4.39, 22.81], [6.95, -2.08, 0.0], [5.69, -4.0, 1.2], [5.69, -4.0, 22.81], [8.22, 2.12, 0.0], [6.95, 0.2, 1.2], [6.95, 0.2, 22.81], [9.48, 6.31, 0.0], [8.22, 4.39, 1.2], [8.22, 4.39, 22.81], [9.48, -2.08, 0.0], [8.22, -4.0, 1.2], [8.22, -4.0, 22.81], [10.75, 2.12, 0.0], [9.48, 0.2, 1.2], [9.48, 0.2, 22.81], [1.9, 2.47, 2.21], [0.64, 0.57, 3.33], [3.17, 2.84, 4.38], [1.9, 0.94, 5.49], [1.91, 3.22, 6.54], [3.18, 3.6, 8.68], [1.9, 1.68, 9.8], [1.93, 3.98, 10.8], [0.66, 2.09, 11.98], [1.93, 3.98, 13.19], [1.91, 1.69, 14.17], [3.18, 3.6, 15.32], [0.65, 1.33, 16.36], [1.91, 3.23, 17.47], [1.91, 0.94, 18.52], [3.17, 2.85, 19.62], [0.64, 0.57, 20.68], [1.9, 2.47, 21.8], [4.43, 2.47, 2.21], [3.16, 0.57, 3.33], [5.7, 2.85, 4.38], [4.43, 0.94, 5.49], [4.44, 3.23, 6.54], [3.16, 1.32, 7.64], [5.71, 3.61, 8.68], [4.44, 1.7, 9.81], [4.46, 3.99, 10.8], [3.18, 2.05, 11.99], [4.45, 3.98, 13.19], [4.45, 1.7, 14.2], [5.71, 3.61, 15.32], [3.17, 1.32, 16.36], [4.44, 3.23, 17.46], [4.43, 0.94, 18.52], [5.7, 2.85, 19.62], [3.17, 0.57, 20.67], [4.43, 2.47, 21.8], [5.69, 6.66, 2.21], [4.43, 4.76, 3.33], [6.96, 7.04, 4.39], [5.7, 5.14, 5.49], [5.7, 7.43, 6.55], [4.45, 5.53, 7.65], [6.95, 7.82, 8.7], [5.71, 5.96, 9.84], [4.45, 6.24, 11.99], [5.72, 8.18, 13.0], [5.72, 5.92, 14.17], [6.96, 7.81, 15.28], [4.44, 5.52, 16.35], [5.7, 7.43, 17.45], [5.7, 5.14, 18.52], [6.96, 7.04, 19.62], [4.43, 4.76, 20.67], [5.69, 6.66, 21.8], [5.69, -1.72, 2.21], [4.43, -3.63, 3.33], [6.96, -1.35, 4.38], [5.7, -3.25, 5.48], [5.7, -0.97, 6.55], [4.44, -2.88, 7.64], [6.98, -0.59, 8.69], [5.71, -2.5, 9.79], [5.72, -0.21, 10.81], [4.46, -2.13, 11.99], [5.72, -0.21, 13.2], [5.72, -2.49, 14.2], [6.98, -0.59, 15.32], [4.44, -2.87, 16.37], [5.7, -0.96, 17.46], [5.7, -3.25, 18.52], [6.96, -1.35, 19.62], [4.43, -3.62, 20.67], [5.69, -1.72, 21.8], [6.96, 2.47, 2.21], [5.69, 0.56, 3.34], [8.22, 2.84, 4.38], [6.97, 0.94, 5.49], [6.97, 3.23, 6.54], [5.71, 1.32, 7.64], [8.24, 3.6, 8.68], [6.99, 1.7, 9.81], [6.98, 3.99, 10.8], [5.72, 2.06, 12.0], [6.98, 3.98, 13.19], [6.98, 1.7, 14.2], [8.24, 3.6, 15.32], [5.71, 1.33, 16.36], [6.97, 3.23, 17.46], [6.97, 0.94, 18.52], [8.23, 2.85, 19.62], [5.69, 0.57, 20.67], [6.96, 2.47, 21.8], [8.22, 6.66, 2.21], [6.96, 4.76, 3.33], [9.49, 7.04, 4.38], [8.23, 5.13, 5.48], [8.23, 7.42, 6.54], [6.97, 5.53, 7.65], [9.49, 7.8, 8.69], [8.23, 5.9, 9.8], [8.19, 8.17, 10.81], [6.99, 6.24, 12.0], [8.25, 8.17, 13.18], [8.25, 5.9, 14.2], [9.5, 7.8, 15.32], [6.97, 5.52, 16.35], [8.23, 7.42, 17.45], [8.23, 5.14, 18.52], [9.49, 7.04, 19.62], [6.96, 4.76, 20.67], [8.22, 6.66, 21.8], [8.22, -1.72, 2.21], [6.96, -3.63, 3.33], [9.49, -1.34, 4.38], [8.23, -3.25, 5.48], [8.23, -0.97, 6.54], [6.97, -2.88, 7.64], [9.53, -0.57, 8.7], [8.25, -2.48, 9.8], [8.3, -0.21, 10.81], [6.98, -2.13, 11.99], [8.24, -0.22, 13.18], [8.24, -2.49, 14.2], [9.52, -0.58, 15.28], [6.97, -2.87, 16.37], [8.24, -0.96, 17.45], [8.23, -3.25, 18.52], [9.49, -1.34, 19.62], [6.96, -3.63, 20.67], [8.22, -1.72, 21.8], [9.48, 2.47, 2.21], [8.22, 0.57, 3.33], [10.75, 2.84, 4.38], [9.5, 0.94, 5.49], [9.5, 3.21, 6.54], [8.26, 1.32, 7.64], [10.77, 3.58, 8.67], [9.53, 1.68, 9.8], [9.5, 3.98, 10.8], [8.26, 2.06, 11.99], [9.51, 3.98, 13.19], [9.52, 1.69, 14.17], [10.77, 3.6, 15.32], [8.24, 1.32, 16.36], [9.5, 3.23, 17.47], [9.49, 0.94, 18.52], [10.76, 2.85, 19.63], [8.22, 0.57, 20.67], [9.48, 2.47, 21.8], [0.65, 1.32, 7.64]], "top_of_the_easiest_route_A": [[3.16, 2.12, 0.0], [1.9, 0.2, 1.2], [1.9, 0.2, 22.81], [5.69, 2.12, 0.0], [4.42, 0.2, 1.2], [4.42, 0.2, 22.81], [6.95, 6.31, 0.0], [5.69, 4.39, 1.2], [5.69, 4.39, 22.81], [6.95, -2.08, 0.0], [5.69, -4.0, 1.2], [5.69, -4.0, 22.81], [8.22, 2.12, 0.0], [6.95, 0.2, 1.2], [6.95, 0.2, 22.81], [9.48, 6.31, 0.0], [8.22, 4.39, 1.2], [8.22, 4.39, 22.81], [9.48, -2.08, 0.0], [8.22, -4.0, 1.2], [8.22, -4.0, 22.81], [10.75, 2.12, 0.0], [9.48, 0.2, 1.2], [9.48, 0.2, 22.81], [1.9, 2.47, 2.2], [0.64, 0.58, 3.33], [3.17, 2.86, 4.37], [1.91, 0.97, 5.49], [1.91, 3.25, 6.53], [0.66, 1.36, 7.66], [3.18, 3.67, 8.66], [1.94, 1.84, 9.88], [0.64, 2.03, 12.01], [1.9, 3.93, 13.07], [1.9, 1.66, 14.21], [3.18, 3.58, 15.26], [0.64, 1.3, 16.36], [1.91, 3.21, 17.44], [1.9, 0.93, 18.52], [3.17, 2.83, 19.62], [0.64, 0.56, 20.67], [1.9, 2.47, 21.8], [4.43, 2.47, 2.2], [3.16, 0.58, 3.33], [5.7, 2.86, 4.38], [4.43, 0.97, 5.49], [4.44, 3.25, 6.53], [3.17, 1.37, 7.68], [5.68, 3.64, 8.71], [4.42, 1.83, 9.88], [3.18, 1.91, 12.09], [4.47, 3.92, 13.07], [4.46, 1.66, 14.21], [5.7, 3.58, 15.29], [3.18, 1.3, 16.36], [4.43, 3.21, 17.44], [4.43, 0.93, 18.52], [5.69, 2.83, 19.62], [3.16, 0.56, 20.67], [4.42, 2.47, 21.8], [5.69, 6.67, 2.2], [4.43, 4.77, 3.32], [6.96, 7.06, 4.38], [5.7, 5.16, 5.47], [5.71, 7.45, 6.53], [4.45, 5.55, 7.61], [6.97, 7.83, 8.69], [5.68, 5.89, 9.8], [5.71, 8.18, 10.8], [4.43, 6.18, 11.94], [5.7, 8.13, 13.18], [5.7, 5.85, 14.17], [6.96, 7.76, 15.32], [4.43, 5.49, 16.35], [5.7, 7.39, 17.47], [5.69, 5.12, 18.52], [6.96, 7.02, 19.62], [4.43, 4.75, 20.67], [5.69, 6.66, 21.8], [5.69, -1.72, 2.21], [4.43, -3.62, 3.33], [6.96, -1.33, 4.38], [5.69, -3.23, 5.47], [5.69, -0.94, 6.53], [4.44, -2.85, 7.65], [6.96, -0.55, 8.66], [5.73, -2.49, 9.8], [5.7, -0.2, 10.8], [4.46, -2.15, 11.99], [5.72, -0.26, 13.18], [5.72, -2.53, 14.17], [6.98, -0.63, 15.31], [4.45, -2.9, 16.36], [5.7, -0.99, 17.47], [5.7, -3.27, 18.52], [6.96, -1.36, 19.63], [4.43, -3.64, 20.67], [5.69, -1.73, 21.8], [6.96, 2.47, 2.21], [5.69, 0.58, 3.33], [8.22, 2.86, 4.39], [6.96, 0.97, 5.48], [6.96, 3.25, 6.55], [5.68, 1.36, 7.66], [8.23, 3.62, 8.71], [6.96, 1.72, 9.8], [6.92, 3.98, 10.82], [5.73, 2.03, 12.01], [6.98, 3.95, 13.2], [6.98, 1.67, 14.19], [8.24, 3.57, 15.33], [5.71, 1.3, 16.37], [6.96, 3.2, 17.46], [6.96, 0.92, 18.53], [8.22, 2.83, 19.62], [5.69, 0.56, 20.67], [6.95, 2.47, 21.8], [8.22, 6.67, 2.2], [6.96, 4.77, 3.33], [9.48, 7.06, 4.38], [8.22, 5.16, 5.49], [8.23, 7.45, 6.55], [6.96, 5.54, 7.64], [9.49, 7.83, 8.69], [8.24, 5.9, 9.81], [8.23, 8.18, 10.81], [6.97, 6.24, 11.99], [8.24, 8.1, 13.22], [8.24, 5.85, 14.21], [9.51, 7.76, 15.32], [6.96, 5.49, 16.36], [8.23, 7.4, 17.46], [8.23, 5.12, 18.52], [9.49, 7.02, 19.62], [6.96, 4.75, 20.67], [8.22, 6.66, 21.8], [8.22, -1.72, 2.2], [6.95, -3.62, 3.33], [9.49, -1.33, 4.38], [8.23, -3.23, 5.46], [8.23, -0.94, 6.52], [6.96, -2.84, 7.61], [9.51, -0.55, 8.66], [8.24, -2.41, 9.72], [8.23, -0.2, 10.79], [6.99, -2.2, 11.94], [8.24, -0.26, 13.18], [8.24, -2.55, 14.15], [9.49, -0.63, 15.31], [6.98, -2.9, 16.35], [8.23, -0.99, 17.47], [8.23, -3.27, 18.52], [9.49, -1.36, 19.63], [6.96, -3.64, 20.67], [8.22, -1.73, 21.8], [9.48, 2.48, 2.21], [8.22, 0.58, 3.34], [10.75, 2.86, 4.38], [9.49, 0.97, 5.48], [9.5, 3.25, 6.55], [8.23, 1.35, 7.63], [10.79, 3.64, 8.71], [9.51, 1.72, 9.8], [9.55, 3.98, 10.82], [8.24, 2.06, 11.99], [9.49, 3.95, 13.19], [9.5, 1.67, 14.2], [10.77, 3.58, 15.29], [8.23, 1.29, 16.37], [9.5, 3.2, 17.46], [9.49, 0.92, 18.53], [10.76, 2.83, 19.62], [8.22, 0.56, 20.68], [9.48, 2.47, 21.8], [3.18, 4.03, 11.02]]}, "run_times": ["search for forms and paths on the learned potential PET-MAD, 21 runs (107 to 177 atoms): 2 to 5,309 s each on 8 vCPUs (AMD EPYC, Intel Xeon).", "search for forms and paths on the learned potential PET-MAD, 3 runs (175 to 177 atoms): 40 to 3,939 s each on 16 vCPUs (AMD EPYC, Intel Xeon).", "force constants on the learned potential PET-MAD, from which DFT's optimiser starts, 42 runs (175 to 177 atoms): 47 to 179 s each on 8 vCPUs (AMD EPYC, Intel Xeon).", "r²SCAN relaxations of forms, paths and saddles in the DFT code, 44 runs (175 to 177 atoms): 20 to 84 s each on one H100.", "r²SCAN single point, with a search for lower electronic states, in the DFT code, 26 runs (175 to 177 atoms): 41 to 58 s each on one H100.", "PBEsol stresses of the perfect crystal, for its lattice, in the DFT code (1 atoms): 4 s on 16 vCPUs (AMD EPYC).", "PBEsol single point, with a search for lower electronic states, in the DFT code, 11 runs (175 to 177 atoms): 27 to 38 s each on one H100.", "RPBE stresses of the perfect crystal, for its lattice, in the DFT code (1 atoms): 5 s on 16 vCPUs (AMD EPYC).", "RPBE single point, with a search for lower electronic states, in the DFT code, 11 runs (175 to 177 atoms): 30 to 48 s each on one H100.", "r²SCAN single point, with a search for lower electronic states, in the DFT code, 6 runs (107 to 176 atoms): 26 to 58 s each on one H200.", "PBEsol single point, with a search for lower electronic states, in the DFT code (176 atoms): 521 s on 16 vCPUs (AMD EPYC).", "RPBE single point, with a search for lower electronic states, in the DFT code (176 atoms): 469 s on 16 vCPUs (AMD EPYC).", "r²SCAN relaxations of forms, paths and saddles in the DFT code, 8 runs (107 to 108 atoms): 525 to 1,811 s each on 8 vCPUs (AMD EPYC, Intel Xeon).", "PBEsol single point, with a search for lower electronic states, in the DFT code, 4 runs (107 to 108 atoms): 20 to 27 s each on one H200.", "RPBE single point, with a search for lower electronic states, in the DFT code, 4 runs (107 to 108 atoms): 22 to 27 s each on one H200.", "r²SCAN single point, with a search for lower electronic states, in the DFT code (108 atoms): 338 s on 16 vCPUs (AMD EPYC).", "PBEsol single point, with a search for lower electronic states, in the DFT code (108 atoms): 311 s on 8 vCPUs (AMD EPYC).", "RPBE single point, with a search for lower electronic states, in the DFT code (108 atoms): 339 s on 8 vCPUs (AMD EPYC)."]}